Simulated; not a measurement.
{"title": "Selective deposition: HfCp(NMe₂)₃ [(cyclopentadienyl)tris(dimethylamido)hafnium] on a layer of the inhibitor hexyne [3-hexyne] on amorphous HfO₂ with 6.7 OH per nm²", "layer": {"each_molecule_binds_by": "hexyne + H* → C₆H₁₁*", "molecules_in_the_full_cell": 3, "molecules_per_nm2": 2.5, "note": "The layer is taken as given here, whether or not it would form and last at a process's temperature."}, "notation": "A star marks what is bound to the surface, and an inhibitor's group is written as its formula in square brackets.", "series": [{"series": "Selective deposition: HfCp(NMe₂)₃ [(cyclopentadienyl)tris(dimethylamido)hafnium] on a layer of hexyne [3-hexyne] on each surface", "what_changes": "the surface"}, {"series": "Selective deposition: each precursor on a layer of hexyne [3-hexyne] on amorphous HfO₂ with 6.7 OH per nm²", "what_changes": "the precursor"}, {"series": "Selective deposition: HfCp(NMe₂)₃ [(cyclopentadienyl)tris(dimethylamido)hafnium] on a layer of each inhibitor on amorphous HfO₂ with 6.7 OH per nm²", "what_changes": "the inhibitor"}], "method": {"slab": "The slab was cut from a glass that the learned potential PET-MAD-S 1.6 quenched from the melt, and that r²SCAN+rVV10 relaxed to zero stress. Its lower part is held, and carries three split water molecules. That potential placed the water, and annealed the slab, and r²SCAN+rVV10 then chose among several forms. Learned potentials proposed the layer's packing. For this record DFT relaxed all but the 49 held atoms of the slab's 153 (Hf₂₈C₁₈H₄₄O₆₃), in a periodic cell of 11.05 by 10.82 Å at 92° (1.19 nm²) that is 35 Å high. Those atoms and that height are the full layer's.", "dft": "Plane-wave PAW DFT, with a cutoff of 540 eV (around which the plane waves fade out), the Γ point alone, Gaussian smearing of 0.01 eV and a dipole correction. Each gas is one molecule in a box, at the same cutoff. Structures were converged on r²SCAN+rVV10's own forces, to 0.05 eV/Å, or at worst 0.1, unless a doubt says otherwise, by our optimiser, in which a learned potential only chooses the next point. Each energy is then a single point with a search for lower electronic states, magnetic ones included. The values in HSE06-D3(BJ), optB88-vdW, rev-vdW-DF2 and ωB97M-V are such single points on r²SCAN+rVV10's structures, and not those methods' own minima or saddles.", "search": "The structures were proposed by the potential PET-MAD (PET-MAD-S 1.6, learned from r²SCAN without spin), with D3(BJ) added. For binding, the whole precursor was dropped on the layer from up to 30 starts, and the lowest were briefly annealed with the layer. A reaction's own start counts as bound too, unless the potential's way in to it has a hump that would hinder it. A lower start behind such a hump is noted, or listed as a reaction if it binds by over 1.8 eV. Each search's energies count from the lowest, in DFT, of a few forms of the layer alone, among them any lower one that it had itself made. These reactions were searched, unless a note says otherwise: the sort that is fastest on the clean face and up to two others, at the roomiest places that the layer leaves, and the likeliest of a few sorts of attack on the inhibitor. For each, the precursor was lowered into the layer from up to 30 starts, held with its bonds half made, and annealed. The lowest structures were climbed to saddles, or scanned along those bonds. Where the top was low, the precursor was also drawn back out by stages, to look for a higher point on its way in. DFT then converged the best path's top and its products, but didn't follow the path between them. A saddle has a negative curvature in DFT along the reacting bonds, and may have soft unstable motions besides. Where none was reached, the top is a structure that springs held, without the springs' energy, which can lie above or below the true saddle. Where the way in has a top too, the values are for the one whose free energy at 500 K is estimated to be higher, and each rate takes whichever is higher by its own method and temperature. A second learned potential also annealed some of the best structures, and its structure is used where DFT found that clearly lower. A lower pose or path, or another reaction altogether, may exist.", "states": "All of these are r²SCAN+rVV10's, unless a key names another method. An atom's number is its place in the cell, and a bonded neighbour is any atom within about 1.3 times the sum of the covalent radii, which at a saddle can be a mere contact. Energies count from the surface before the step, with any arriving gas far away. A slab's gap and edges are those of the whole thin slab at its k-points, surface states and underside included, so they aren't the material's own. The dipole is the whole cell's, and is positive where its positive end is on top. The room above a site is the mean distance to the inhibitors' nearest heavy atom from points 1.5, 3 and 4.5 Å above it, each counted up to 6 Å. Positions are those of the precursor and the atoms that hold it, with the vacuum along +z.", "rates": "Rates are by transition-state theory, from each named method's energies on r²SCAN+rVV10's structures, with a value for each temperature. The spread is the range of the methods' logarithms. rev-vdW-DF2 and optB88-vdW are close kin, so their agreement shows little. Gases are ideal, with their translation, rigid rotation, symmetry number and spin. Calculated vibrations are r²SCAN+rVV10's harmonic ones, of the whole molecule and of the surface's light atoms that it engages. A small imaginary one counts as real, and any under 50 cm⁻¹ is raised to that. Estimated vibrations come from a rule of ours, which turns a gas's rigid motions into soft vibrations and is fitted to calculated ones, so their prefactors are only typical ones. On 919 calculated states, most of them outside that fit, it misses the free energy's thermal part by 12% on average (about 13-fold in a rate at 280 °C), and by far more with bulky ligands, so it's shifted to match a like calculated state where there is one. For a bulky precursor that is bonded or reacting on an insulator's layer, that shift instead comes from fits of ours to how tightly its structure is held, made on about 4,000 calculated states. With each face left out in turn, they miss those states' thermal part by 5% on average (about threefold in a rate at 250 °C). They're less sure in the most crowded states, and at a top that is no saddle. Every site is taken to cover 0.2 nm², to match the calculated one, to ignore its neighbours and to trap each molecule that strikes it while it's empty. Desorption follows from that by detailed balance. “At once” marks a constant over kT/h, about 10¹³ s⁻¹, where this theory fails and no spread is given. A reaction's rate is how fast an unreacted site is converted for good, if that were its only reaction. A product can fall back until its by-product leaves, or until a further step uses it up, which is assumed to take a second. Only the time that a site spends unreacted is counted, so a rate can exceed that step's. The rate includes the wait for a molecule, so it can't exceed the collisions, and methods that all reach that limit may still differ on the barrier. Tunnelling, other conformers and a weakly bound molecule's free gliding are left out, so the spread isn't the whole error. These are single steps on an ideal face, and not rates of growth."}, "known_errors": ["This method's transition states missed our check against measurements: r²SCAN+rVV10 put 18 of 19, mostly of small molecules on silicon and metals, lower against the gas than experiments do, and was off by 0.38 eV on average (76% of their mean size, or 3.7 decades in a rate at 250 °C), and rev-vdW-DF2 by 0.30 eV (59%). A second check judged r²SCAN+rVV10's mean errors by pass marks that we fixed beforehand. Its measurements are mostly of small molecules, and its desorptions mostly of weakly bound ones, near 200 K. The 55 free-energy barriers to desorption from metals were 22% off, mostly too high, which passes, but is no better than guessing one value for all (rev-vdW-DF2 was 30% off, mostly too low, and misses). Without Au and Ag r²SCAN+rVV10's error is 32%, which would miss. The 31 on bare oxides and graphite were 18% off, which passes (rev-vdW-DF2 was 29% off, and misses). The 20 prefactors of desorption were 1.5 decades off, mostly too high, which only just passes, but is no better than guessing one value for all. The 16 free-energy barriers to a first reaction on metals were 26% off, mostly too low, which misses (rev-vdW-DF2 was 26% off, mostly too low, and misses). The 14 free-energy barriers to a layer's decomposition on metals were 51% off, mostly too high, which misses, and is no better than guessing one value for all (rev-vdW-DF2 was 50% off, and misses). The worst was four times too high, in a perfect layer that left its fragments no free site, and 3 more layers gave no value. The 10 chances that a precursor reacts at a collision were 4.2 decades off, too high in 8, which misses, and is no better than guessing one value for all (rev-vdW-DF2 was 4.0 decades off, too high in 8, and misses). About half of those references are our estimates from the dose that saturates a face, whereas the calculation is for its best site. The 12 chances that H₂ or CH₄ reacts at a collision with a metal were 1.6 decades off, too high in 12, which passes (rev-vdW-DF2 was 1.0 decades off, too high in 10, and passes). The 43 full layers' densities were 27% off, which misses. On metals the outcome was right for 42 of 43 molecules that react on heating, and 18 of 27 that leave whole, which misses. Another 5 of its slowest cases hadn't ended. No rate was checked for a precursor of Mo, Ru or Hf, on a native oxide, or for any precursor on a layer.", "The layer is one packing in a small periodic cell, on an ideal slab, and a missing molecule repeats in every cell. A real layer has a range of gaps, and boundaries and dirt, and can spread aside to make room. A co-reactant can also change it, as by hydrolysing a silane's remaining ligands. So these numbers don't say whether a real film grows. No barrier in a layer has been checked against a measurement.", "Forty cases on layers were searched again, from another seed and with twice the effort. In r²SCAN+rVV10, 76 bound states moved by 0.06 eV on average (5% of the binding), and three were lower by 0.2 to 0.9 eV. 126 reactions' tops moved by 0.15 eV (13% of their mean distance from the gas's level): 12 were lower by 0.2 to 1.3 eV, and 14 higher by 0.2 to 1.0. So the fastest rate at 250 °C moved over a hundredfold on 17 of 75 faces. Both searches share their potentials and their rules for sites, and can miss the same path.", "Outside the rates, energies are electronic ones, extrapolated to no smearing, with no zero-point, thermal or entropy terms and no spin–orbit coupling. They hold for this slab and coverage, and the slab's size wasn't varied for this case.", "These are calculated steps on ideal slabs, and no forecast of whether or where a film grows, even where the methods agree. A rule that we built on such steps called 22 of 50 published cases of selective deposition rightly (44%), where always saying “no selectivity” gets 25."], "doubts": ["This is one patch of 1.2 nm² of one glass, whose sites differ from each other and from other patches'."], "on_the_full_layer": {"the_layer_alone": {"room_above_the_roomiest_site_Å": 2.8, "gap_eV": {"r²SCAN+rVV10": 3.54, "HSE06-D3(BJ)": 4.45}, "band_edges_from_the_vacuum_eV": {"r²SCAN+rVV10": {"highest_filled": -4.74, "lowest_empty": -1.2}, "HSE06-D3(BJ)": {"highest_filled": -5.23, "lowest_empty": -0.79}}, "dipole_e_Å": 0.58}, "binding": {"value": {"quantity": "adsorption energy of the whole precursor, which is negative where it binds", "eV": {"r²SCAN+rVV10": -0.77, "HSE06-D3(BJ)": -0.8, "optB88-vdW": -1.02, "rev-vdW-DF2": -0.69, "ωB97M-V": -0.88}, "agreement": "The slab's 5 methods with dispersion agree on the sign, and span 0.33 eV, or 43% of r²SCAN+rVV10's value."}, "held_by": "no bond or hydrogen bond, going by distances", "shortest_distances_Å": {"its H to an inhibitor's H": 2.24}, "height_of_its_Hf_above_the_undisturbed_layer's_highest_heavy_atom_Å": 2.1, "bader_charge_of_the_bound_molecule_e": 0.02}, "reactions": [{"sort": "exchange of its NMe₂ with the face's O–H", "equation": "O–H* + HfCp(NMe₂)₃ → O–Hf(C₅H₅)(NMe₂)₂* + HNMe₂"}, {"sort": "an attack across the C–O bond that anchors the inhibitor", "equation": "O–[C₆H₁₁]* + HfCp(NMe₂)₃ → O–Hf(C₅H₅)(NMe₂)₂* + [C₆H₁₁]NMe₂"}], "not_searched": ["The clean face's reaction O–H* + HfCp(NMe₂)₃ → O–Hf(NMe₂)₃* + CpH wasn't searched here.", "The clean face's reaction HfCp(NMe₂)₃ → Hf(C₅H₅)(NMe₂)₂* + NMe₂* wasn't searched here."], "rates": {"celsius": [150, 250, 350], "gas_pressure_Pa": 10, "log10_collisions_with_a_site_per_second": [4.1, 4.1, 4.0], "the_whole_molecule": {"vibrations": "estimated", "entropy_of_adsorption_J_per_mol_K_at_250_C_and_1_bar": -215, "desorption": {"log10_prefactor_per_second_at_250_C": 19.1, "arrhenius_activation_energy_eV_at_250_C": {"r²SCAN+rVV10": 0.66, "optB88-vdW": 0.9, "HSE06-D3(BJ)": 0.69, "ωB97M-V": 0.77}, "log10_rate_constant_per_second": {"r²SCAN+rVV10": [11.3, 12.8, "at once"], "rev-vdW-DF2": [12.2, "at once", "at once"], "optB88-vdW": [8.3, 10.4, 11.8], "HSE06-D3(BJ)": [10.9, 12.5, "at once"], "ωB97M-V": [9.9, 11.7, 12.9], "spread": [3.9, null, null]}}, "log10_share_of_sites_taken_if_it_did_not_react": {"r²SCAN+rVV10": [-7.2, -8.7, -9.8], "rev-vdW-DF2": [-8.1, -9.5, -10.4], "optB88-vdW": [-4.2, -6.3, -7.8], "HSE06-D3(BJ)": [-6.8, -8.4, -9.5], "ωB97M-V": [-5.8, -7.6, -8.8], "spread": [3.9, 3.2, 2.6]}}, "reactions": [{"equation": "O–H* + HfCp(NMe₂)₃ → O–Hf(C₅H₅)(NMe₂)₂* + HNMe₂"}, {"equation": "O–[C₆H₁₁]* + HfCp(NMe₂)₃ → O–Hf(C₅H₅)(NMe₂)₂* + [C₆H₁₁]NMe₂, where the inhibitor's group is in square brackets", "vibrations": "estimated", "over_its_transition_state_from_the_bound_molecule": {"log10_prefactor_per_second_at_250_C": 8.2, "log10_rate_constant_per_second": {"r²SCAN+rVV10": [-19.2, -14.0, -10.4], "rev-vdW-DF2": [-21.6, -15.9, -12.0], "optB88-vdW": [-20.7, -15.1, -11.4], "HSE06-D3(BJ)": [-22.4, -16.6, -12.6], "ωB97M-V": [-17.8, -12.8, -9.4], "spread": [4.6, 3.8, 3.2]}}, "log10_rate_per_site_per_second_if_it_were_the_only_reaction": {"r²SCAN+rVV10": [-26.4, -22.7, -20.2], "rev-vdW-DF2": [-29.7, -25.4, -22.4], "optB88-vdW": [-24.9, -21.5, -19.1], "HSE06-D3(BJ)": [-29.2, -25.0, -22.1], "ωB97M-V": [-23.6, -20.4, -18.2], "spread": [6.1, 5.0, 4.2]}}]}}, "on_the_layer_with_one_molecule_missing": {"the_layer_alone": {"room_above_the_roomiest_site_Å": 4.0, "gap_eV": {"r²SCAN+rVV10": 3.45, "HSE06-D3(BJ)": 4.34}, "band_edges_from_the_vacuum_eV": {"r²SCAN+rVV10": {"highest_filled": -4.76, "lowest_empty": -1.31}, "HSE06-D3(BJ)": {"highest_filled": -5.27, "lowest_empty": -0.92}}, "dipole_e_Å": 0.5}, "binding": {"value": {"quantity": "adsorption energy of the whole precursor, which is negative where it binds", "eV": {"r²SCAN+rVV10": -1.08, "HSE06-D3(BJ)": -1.23, "optB88-vdW": -1.4, "rev-vdW-DF2": -0.98, "ωB97M-V": -1.23}, "agreement": "The slab's 5 methods with dispersion agree on the sign, and span 0.42 eV, or 39% of r²SCAN+rVV10's value."}, "held_by": "no bond or hydrogen bond, going by distances", "shortest_distances_Å": {"its H to the face's O": 2.16}, "height_of_its_Hf_above_the_undisturbed_layer's_highest_heavy_atom_Å": 0.2, "bader_charge_of_the_bound_molecule_e": 0.02}, "reactions": [{"sort": "exchange of its NMe₂ with the face's O–H", "equation": "O–H* + HfCp(NMe₂)₃ → O–Hf(C₅H₅)(NMe₂)₂* + HNMe₂"}, {"sort": "an attack across the C–O bond that anchors the inhibitor", "equation": "O–[C₆H₁₁]* + HfCp(NMe₂)₃ → O–Hf(C₅H₅)(NMe₂)₂* + [C₆H₁₁]NMe₂", "outcome": "DFT converged a saddle. On the way in between the inhibitors, the potential found no hump that lay above both its own top of the reaction and a level 1.1 eV under the gas.", "doubts": ["Some of these results are doubtful; see the notes after them."], "values": [{"quantity": "energy of the saddle, from the layer and the gas apart", "eV": {"r²SCAN+rVV10": 0.46, "HSE06-D3(BJ)": 0.65, "optB88-vdW": 0.2, "rev-vdW-DF2": 0.69, "ωB97M-V": 0.26}, "agreement": "The slab's 5 methods with dispersion agree on the sign, and span 0.49 eV, or 107% of r²SCAN+rVV10's value."}, {"quantity": "barrier, from the bound precursor to the saddle", "eV": {"r²SCAN+rVV10": 1.54, "HSE06-D3(BJ)": 1.88, "optB88-vdW": 1.6, "rev-vdW-DF2": 1.67, "ωB97M-V": 1.49}, "agreement": "The slab's 5 methods with dispersion span 0.39 eV, or 25% of r²SCAN+rVV10's value."}, {"quantity": "reaction energy with all the products on the surface, from the layer and the gas apart", "eV": {"r²SCAN+rVV10": -1.84, "HSE06-D3(BJ)": -1.93, "optB88-vdW": -2.1, "rev-vdW-DF2": -1.69, "ωB97M-V": -1.95}, "agreement": "The slab's 5 methods with dispersion agree on the sign, and span 0.41 eV, or 22% of r²SCAN+rVV10's value."}, {"quantity": "reaction energy with its last product in the gas, from the layer and the gas apart", "eV": {"r²SCAN+rVV10": -1.23, "HSE06-D3(BJ)": -1.24, "optB88-vdW": -1.25, "rev-vdW-DF2": -1.18, "ωB97M-V": -1.23}, "agreement": "The slab's 5 methods with dispersion agree on the sign, and span 0.07 eV, or 6% of r²SCAN+rVV10's value."}], "states": [{"state": "the reaction's top", "energy_eV": 0.46, "lengths_Å": {"C107–N150": 1.48, "Hf138–O102": 2.03, "C107–O102": 1.95, "Hf138–N150": 2.59}, "height_of_its_Hf_above_the_undisturbed_layer's_highest_heavy_atom_Å": -1.1, "other_changes_among_the_surface's_own_bonds": "Hf55–C108 and Hf74–O97 formed, and O51–Hf55 parted", "bonded_neighbours_Å": {"O102": "Hf138 2.03, Hf55 2.09", "C107": "C108 1.41, C106 1.51, N150 1.48", "Hf138": "O102 2.03, N159 2.03, N168 2.15, N150 2.59, C139 2.55, C143 2.57, C140 2.59, C142 2.63, C141 2.64", "N150": "C149 1.47, C151 1.48, C107 1.48, Hf138 2.59"}, "bader_charges_e": {"O102": -1.21, "C107": 0.34, "Hf138": 2.42, "N150": -1.05}, "gap_eV": {"r²SCAN+rVV10": 3.16, "HSE06-D3(BJ)": 4.0}, "dipole_e_Å": 1.22}, {"state": "the products on the surface", "energy_eV": -1.84, "lengths_Å": {"C107–N150": 1.41, "Hf138–O102": 1.92, "C107–O102": 4.96, "Hf138–N150": 4.95}, "height_of_its_Hf_above_the_undisturbed_layer's_highest_heavy_atom_Å": -1.0, "other_changes_among_the_surface's_own_bonds": "Hf74–O97 formed, and O51–Hf55 parted", "bonded_neighbours_Å": {"O102": "Hf138 1.92, Hf55 2.01", "C107": "C108 1.35, C106 1.51, N150 1.41", "Hf138": "O102 1.92, N159 2.04, N168 2.14, C139 2.46, C143 2.49, C140 2.50, C142 2.57, C141 2.57", "N150": "C107 1.41, C149 1.45, C151 1.45"}, "bader_charges_e": {"O102": -1.29, "C107": 0.34, "Hf138": 2.4, "N150": -1.14}, "gap_eV": {"r²SCAN+rVV10": 3.64, "HSE06-D3(BJ)": 4.19}, "dipole_e_Å": 0.99}, {"state": "the surface without what leaves", "energy_eV": -1.23, "lengths_Å": {"Hf138–O102": 1.92}, "height_of_its_Hf_above_the_undisturbed_layer's_highest_heavy_atom_Å": -0.9, "other_changes_among_the_surface's_own_bonds": "O51–Hf55 parted", "bonded_neighbours_Å": {"O102": "Hf138 1.92, Hf55 1.99", "Hf138": "O102 1.92, N159 2.04, N168 2.11, C143 2.49, C139 2.50, C142 2.52, C140 2.53, C141 2.55"}, "bader_charges_e": {"O102": -1.29, "Hf138": 2.4}, "gap_eV": {"r²SCAN+rVV10": 3.85, "HSE06-D3(BJ)": 4.47}, "dipole_e_Å": 0.77}], "notes_on_the_results": {"doubts": ["Its saddle wasn't followed down to the reactants and the products."]}}], "not_searched": ["The clean face's reaction O–H* + HfCp(NMe₂)₃ → O–Hf(NMe₂)₃* + CpH wasn't searched here.", "The clean face's reaction HfCp(NMe₂)₃ → Hf(C₅H₅)(NMe₂)₂* + NMe₂* wasn't searched here."], "rates": {"celsius": [150, 250, 350], "gas_pressure_Pa": 10, "log10_collisions_with_a_site_per_second": [4.1, 4.1, 4.0], "the_whole_molecule": {"vibrations": "estimated", "entropy_of_adsorption_J_per_mol_K_at_250_C_and_1_bar": -215, "desorption": {"log10_prefactor_per_second_at_250_C": 19.1, "arrhenius_activation_energy_eV_at_250_C": {"r²SCAN+rVV10": 0.97, "rev-vdW-DF2": 0.86, "optB88-vdW": 1.29, "HSE06-D3(BJ)": 1.12, "ωB97M-V": 1.12}, "log10_rate_constant_per_second": {"r²SCAN+rVV10": [7.6, 9.8, 11.3], "rev-vdW-DF2": [8.8, 10.8, 12.1], "optB88-vdW": [3.7, 6.7, 8.6], "HSE06-D3(BJ)": [5.8, 8.3, 10.0], "ωB97M-V": [5.8, 8.3, 10.1], "spread": [5.1, 4.1, 3.5]}}, "log10_share_of_sites_taken_if_it_did_not_react": {"r²SCAN+rVV10": [-3.4, -5.7, -7.2], "rev-vdW-DF2": [-4.7, -6.7, -8.1], "optB88-vdW": [-0.1, -2.6, -4.6], "HSE06-D3(BJ)": [-1.7, -4.3, -6.0], "ωB97M-V": [-1.7, -4.3, -6.0], "spread": [4.6, 4.1, 3.5]}}, "reactions": [{"equation": "O–H* + HfCp(NMe₂)₃ → O–Hf(C₅H₅)(NMe₂)₂* + HNMe₂"}, {"equation": "O–[C₆H₁₁]* + HfCp(NMe₂)₃ → O–Hf(C₅H₅)(NMe₂)₂* + [C₆H₁₁]NMe₂, where the inhibitor's group is in square brackets", "vibrations": "estimated", "over_its_transition_state_from_the_bound_molecule": {"log10_prefactor_per_second_at_250_C": 8.2, "log10_rate_constant_per_second": {"r²SCAN+rVV10": [-10.5, -6.9, -4.5], "rev-vdW-DF2": [-12.0, -8.1, -5.5], "optB88-vdW": [-11.2, -7.5, -5.0], "HSE06-D3(BJ)": [-14.5, -10.2, -7.2], "ωB97M-V": [-9.8, -6.4, -4.0], "spread": [4.7, 3.8, 3.2]}}, "log10_rate_per_site_per_second_if_it_were_the_only_reaction": {"r²SCAN+rVV10": [-13.9, -12.6, -11.7], "rev-vdW-DF2": [-16.7, -14.8, -13.6], "optB88-vdW": [-11.4, -10.1, -9.6], "HSE06-D3(BJ)": [-16.2, -14.5, -13.2], "ωB97M-V": [-11.5, -10.7, -10.1], "spread": [5.3, 4.7, 4.0]}}]}}, "run_times": ["annealing of the layer with the learned potential PET-MAD and D3(BJ), 2 runs (137 to 153 atoms): 603 to 950 s each on 16 vCPUs (AMD EPYC).", "search for the precursor's poses on the layer with the learned potential PET-MAD and D3(BJ), 2 runs (175 to 191 atoms): 771 to 869 s each on 16 vCPUs (AMD EPYC).", "search for the precursor's reaction in the layer with the learned potential PET-MAD and D3(BJ), 4 runs (175 to 191 atoms): 2,562 to 4,318 s each on 16 vCPUs (AMD EPYC).", "r²SCAN+rVV10 relaxation of a molecule in the DFT code, with the learned potential PET-MAD choosing the steps (38 atoms): 79 s on 16 vCPUs (AMD EPYC).", "r²SCAN+rVV10 single point of a molecule in the DFT code, with a search for lower electronic states (38 atoms): 49 s on 16 vCPUs (AMD EPYC).", "r²SCAN+rVV10 relaxation, with the learned potential PET-MAD choosing the steps, 24 runs (137 to 191 atoms): 39 to 342 s each on 16 vCPUs (AMD EPYC, Intel Xeon).", "anneals by molecular dynamics, and relaxations with a learned potential, and not DFT, 6 runs (175 to 191 atoms): 136 to 197 s each on one shared H100.", "r²SCAN+rVV10 single point, with a search for lower electronic states, 16 runs (137 to 191 atoms): 210 to 1,056 s each on 16 vCPUs (AMD EPYC, Intel Xeon).", "r²SCAN+rVV10 search for a saddle in the DFT code, with the learned potential PET-MAD choosing the steps, 6 runs (175 to 191 atoms): 101 to 585 s each on 16 vCPUs (AMD EPYC, Intel Xeon).", "r²SCAN+rVV10 relaxation of a molecule in the DFT code, with the learned potential PET-MAD choosing the steps, 3 runs (10 to 26 atoms): 20 to 79 s each on 8 vCPUs (AMD EPYC, Intel Xeon).", "r²SCAN+rVV10 single point of a molecule in the DFT code, with a search for lower electronic states, 3 runs (10 to 26 atoms): 21 to 144 s each on 8 vCPUs (AMD EPYC, Intel Xeon).", "rev-vdW-DF2 single point, with a search for lower electronic states, 2 runs (137 to 153 atoms): 92 to 109 s each on 16 vCPUs (AMD EPYC).", "optB88-vdW single point, with a search for lower electronic states, 2 runs (137 to 153 atoms): 81 to 235 s each on 16 vCPUs (AMD EPYC, Intel Xeon).", "HSE06-D3(BJ) single point, with a search for lower electronic states, 2 runs (137 to 153 atoms): 26 to 28 s each on one H200.", "ωB97M-V single point, with a search for lower electronic states, 2 runs (137 to 153 atoms): 47 to 57 s each on one H200.", "rev-vdW-DF2 single point of a molecule in the DFT code, with a search for lower electronic states (38 atoms): 27 s on 16 vCPUs (AMD EPYC).", "optB88-vdW single point of a molecule in the DFT code, with a search for lower electronic states (38 atoms): 33 s on 16 vCPUs (AMD EPYC).", "HSE06-D3(BJ) single point of a molecule in the DFT code, with a search for lower electronic states (38 atoms): 15 s on one H200.", "ωB97M-V single point of a molecule in the DFT code, with a search for lower electronic states (38 atoms): 43 s on one H200.", "rev-vdW-DF2 single point of a molecule in the DFT code, with a search for lower electronic states, 3 runs (10 to 26 atoms): 14 to 54 s each on 8 vCPUs (AMD EPYC, Intel Xeon).", "optB88-vdW single point of a molecule in the DFT code, with a search for lower electronic states, 3 runs (10 to 26 atoms): 15 to 55 s each on 8 vCPUs (AMD EPYC, Intel Xeon).", "HSE06-D3(BJ) single point of a molecule in the DFT code, with a search for lower electronic states (10 atoms): 18 s on 8 vCPUs (AMD EPYC).", "ωB97M-V single point of a molecule in the DFT code, with a search for lower electronic states (10 atoms): 42 s on 8 vCPUs (AMD EPYC).", "HSE06-D3(BJ) single point of a molecule in the DFT code, with a search for lower electronic states, 2 runs (26 atoms): 12 to 13 s each on one H100.", "ωB97M-V single point of a molecule in the DFT code, with a search for lower electronic states, 2 runs (26 atoms): 19 to 21 s each on one H100.", "rev-vdW-DF2 single points on 7 structures in the DFT code, with a search for lower electronic states, 2 runs (175 to 191 atoms): 1,144 to 1,184 s each on 16 vCPUs (Intel Xeon).", "optB88-vdW single points on 7 structures in the DFT code, with a search for lower electronic states, 2 runs (175 to 191 atoms): 910 to 1,156 s each on 16 vCPUs (Intel Xeon).", "HSE06-D3(BJ) single points on 7 structures in the DFT code, with a search for lower electronic states, 2 runs (175 to 191 atoms): 159 to 178 s each on one H100.", "ωB97M-V single points on 7 structures in the DFT code, with a search for lower electronic states, 2 runs (175 to 191 atoms): 370 to 412 s each on one H100.", "r²SCAN+rVV10 force constants by finite differences in the DFT code, 5 runs (38 to 175 atoms): 157 to 3,122 s each on 16 vCPUs (AMD EPYC, Intel Xeon)."]}